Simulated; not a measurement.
{"formula": "Co", "space_group": "P6_3/mmc", "property": "sound speeds, the Debye temperature, and rough estimates of the thermal conductivity", "method": {"name": "Christoffel's equation for sound, starting from the crystal as relaxed in revTPSS", "program": "VASP 6.6.1", "in_general": "The elastic constants, from strained cells in the ground state's own method, give the speeds and the Debye temperature. Cahill's model gives the conductivity of a glass, and Slack's formula a rough one for the crystal, with no scattering calculated and the anharmonicity guessed from Poisson's ratio. In our test on 51 measured crystals, with r²SCAN's elastic constants, Slack's was typically off by a factor of 2.6, either way. The ground state's own program gives the stresses. Our own scripts fit the elastic constants to them, and apply the published formulas."}, "structure": {"cell": {"a": 2.455, "c": 3.973}, "sites": [["Co", "2c", "1/3", "2/3", 0.25]], "relaxed_in": "revTPSS", "starting_structure": "a measured one from the Crystallography Open Database"}, "values": {"longitudinal_sound_speed_of_a_polycrystal_in_km/s": null, "shear_sound_speed_of_a_polycrystal_in_km/s": null, "Debye_mean_of_the_sound_speeds_in_km/s": null, "highest_sound_speed_in_any_direction_in_km/s": null, "lowest_sound_speed_in_any_direction_in_km/s": null, "acoustic_impedance_of_a_polycrystal_in_MRayl": null, "Debye_temperature_from_the_elastic_constants_in_K": null, "least_lattice_thermal_conductivity_at_300_K_by_Cahill's_model_in_W/(m_K)": null, "lattice_thermal_conductivity_at_300_K_by_Slack's_formula_in_W/(m_K)": null}, "notes_on_the_results": {"notes": ["Sound, from the elastic constants by VASP's revTPSS: not settled. A strained cell lies 4.8 meV per atom lower than it would if its stress were linear in the strain, so the stresses give no reliable elastic constants. That can happen where a strain lets an open shell's orbitals or spins settle into another state, or where the crystal is near an instability."]}, "run_times": {"this_calculation": ["The learned potential PET-OMat, finite-difference Hessian to precondition DFT's relaxation, 5 runs (2 atoms): 1 to 10 s each on 4 vCPUs (AMD EPYC), summing to 22 s.", "VASP, revTPSS relaxation in a fixed cell for the elastic constants, 3 runs (2 atoms, 22,869 k-points, spin-polarised, 1 step): 5.2 to 6.5 min each on 16 vCPUs, summing to 18 min.", "VASP, revTPSS relaxation in a fixed cell for the elastic constants, 2 runs (2 atoms, 22,869 k-points, spin-polarised): 39 min (3 steps) and 77 min (6 steps) on 32 vCPUs (AMD EPYC).", "Together these used 67 vCPU-hours."]}}